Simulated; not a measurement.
{"formula": "BaRhBiAs", "space_group": "P4/nmm", "property": "plasma frequency and Fermi velocity", "method": {"name": "r²SCAN+rVV10", "program": "The DFT code and BoltzTraP2 26.3.1", "known_error": "In our tests on 28 metals, its plasma frequencies missed the measured ones by 13% in the median and were mostly too high, most of all in the magnets Fe and FeSn, at 1.7 and 2.6 times the measured."}, "notes": ["The sums over the Fermi surface are at 300 K, without spin–orbit coupling. The plasma frequency is Drude's, unscreened. All electrons are taken to have one mean free path λ, which isn't calculated. Correlations that make electrons heavier are left out.", "These are the figures of the magnetic order that is given, and can change much with that order.", "The remaining notes are on the crystal's structure and ground state.", "The magnetic orders were compared without spin–orbit coupling, which is strong on Rh, and can change which is lowest."], "caution": "Some of these results are doubtful; see the notes after them.", "structure": {"origin_choice": 2, "cell": {"a": 4.365, "c": 11.509}, "sites": [["Ba", "2c", 0.25, 0.25, 0.2427], ["Rh", "2a", 0.75, 0.25, 0], ["Bi", "2b", 0.75, 0.25, 0.5], ["As", "2c", 0.25, 0.25, 0.8962]], "relaxed_in": "r²SCAN+rVV10", "starting_structure": "a calculated one from the Alexandria database"}, "values": {"plasma_frequency_eV": 4.88, "rms_fermi_velocity_1e5_m_per_s": 6.2, "resistivity_times_mean_free_path_1e-16_ohm_m2": 16.6, "lowest_plasma_frequency_eV": 1.08, "highest_plasma_frequency_eV": 5.92, "resistivity_times_mean_free_path_along_best_axis_1e-16_ohm_m2": 11.6, "resistivity_times_mean_free_path_along_worst_axis_1e-16_ohm_m2": 115, "spin_polarisation_of_current_percent": 0}, "ground_state": {"method": "r²SCAN+rVV10", "program": "dft", "energy_above_hull_meV_per_atom": 87, "magnetic_order": "ferromagnetic", "kind_of_order_is_decided_in_this_method": false}, "notes_on_the_results": {"notes": ["The plasma frequency is 5.92 eV in the ab plane and 1.08 along c, with a root mean square of 4.88.", "The resistivity times λ is 11.6 × 10⁻¹⁶ Ω m² in the ab plane and 115 along c, with a harmonic mean of 16.6.", "The mean plasma frequency is 3.45 eV for the majority spin and 3.45 eV for the minority spin, which add in squares. In these sums the two spins have 0.35 and 0.30 states per eV and atom, with root-mean-square velocities of 5.98 and 6.43 × 10⁵ m/s. With one relaxation time, the current's spin polarisation is 0%.", "A check of the slopes at some points suggests that the interpolation makes the plasma frequency about 6% too low.", "The remaining notes are on the crystal's structure and ground state.", "The magnetic order is undecided, since the lowest states are too close to rank with confidence. DFT often gives a metal weak moments that the real one lacks, so this one's may not be real.", "Spin–orbit coupling takes the ground state's density of states at the Fermi level from 0.62 to 0.76 per eV per atom."]}, "run_times": {"this_property": ["r²SCAN+rVV10 single point with band energies, 30 runs (8 atoms, 512 k-points, spin-polarised): from 19 s (bands at 45 k-points) to 74 s (bands at 825 k-points) on 16 vCPUs, summing to 21 min.", "BoltzTraP2, band interpolation and Boltzmann transport, 5 runs (8 atoms): from 7 s (11 bands, 45 irreducible k-points) to 23 s (12 bands, 1,518 irreducible k-points) on 4 vCPUs (AMD EPYC), summing to 70 s.", "BoltzTraP2, band interpolation and Boltzmann transport, 2 runs (8 atoms, 12 bands): 90 s (4,125 irreducible k-points) and 13 min (11,408 irreducible k-points) on 32 vCPUs.", "Together these used 13 vCPU-hours."]}}